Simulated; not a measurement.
{"formula": "Rh2ZnSn2", "space_group": "P4/mbm", "property": "plasma frequency and Fermi velocity", "method": {"name": "r²SCAN", "program": "The DFT code and BoltzTraP2 26.3.1", "known_error": "In our tests on 28 metals, its plasma frequencies missed the measured ones by 13% in the median and were mostly too high, most of all in the magnets Fe and FeSn, at 1.7 and 2.6 times the measured."}, "notes": ["BoltzTraP2 interpolated the bands from 1946 irreducible k-points. The sums over the Fermi surface are at 300 K, without spin–orbit coupling. The plasma frequency is Drude's, unscreened. All electrons are taken to have one mean free path λ, which isn't calculated. Correlations that make electrons heavier are left out."], "structure": {"cell": {"a": 6.982, "c": 3.574}, "sites": [["Rh", "4g", 0.1494, 0.6494, 0], ["Zn", "2a", 0, 0, 0], ["Sn", "4h", 0.3472, 0.8472, 0.5]], "relaxed_in": "r²SCAN", "starting_structure": "a calculated one from the Alexandria database"}, "values": {"plasma_frequency_eV": 3.87, "rms_fermi_velocity_1e5_m_per_s": 6.41, "resistivity_times_mean_free_path_1e-16_ohm_m2": 22.4, "lowest_plasma_frequency_eV": 3.49, "highest_plasma_frequency_eV": 4.53, "resistivity_times_mean_free_path_along_best_axis_1e-16_ohm_m2": 16.5, "resistivity_times_mean_free_path_along_worst_axis_1e-16_ohm_m2": 27.2}, "ground_state": {"method": "r²SCAN", "program": "dft", "energy_above_hull_meV_per_atom": 112, "magnetic_order": "none"}, "notes_on_the_results": {"notes": ["The plasma frequency is 3.49 eV in the ab plane and 4.53 along c, with a root mean square of 3.87. On their own k-mesh, these sums have 0.24 states per eV and atom at the Fermi level.", "The resistivity times λ is 27.2 × 10⁻¹⁶ Ω m² in the ab plane and 16.5 along c, with a harmonic mean of 22.4."]}, "run_times": {"this_property": ["r²SCAN single point with band energies (10 atoms, 252 k-points, bands at 54 k-points): 20 s on 4 vCPUs (Intel Xeon).", "r²SCAN single point with band energies, 9 runs (10 atoms, 252 k-points): from 6 s (bands at 309 k-points) to 38 s (bands at 973 k-points) on 16 vCPUs, summing to 2.7 min.", "BoltzTraP2, band interpolation and Boltzmann transport, 5 runs (10 atoms, 5 bands): from 4 s (54 irreducible k-points) to 27 s (1,946 irreducible k-points) on 4 vCPUs (AMD EPYC), summing to 48 s.", "Together these used 48 vCPU-minutes."]}}